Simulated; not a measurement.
{"formula": "CoAl6", "space_group": "Cmcm", "property": "surface energy and work function", "of": {"face": "(0 0 1)", "terminations": ["2 Al, with Al at 0.87 Å beneath it as cut", "Al, with CoAl2 at 1.31 Å beneath it as cut"]}, "method": {"name": "r²SCAN on a slab", "program": "dft", "known_error": "In our r²SCAN tests, work functions were 0.2 eV too low on average and up to 0.7 (37 faces of 16 crystals), and five elements' mean surface energies within 21% of measurement; compounds' are untested."}, "notes": ["The slab has no spin, so any moment that Co would take up at the face is left out.", "The surface stress is rough: in our test on one face of a metal, it went from 0.8 to 1.9 N/m with the mesh and the thickness.", "The cut breaks 38.1 Al–Al (2.55 to 2.87 Å) and 8.5 Co–Al (2.56 Å) bonds per nm², for the two new faces together.", "The slab's two sides differ, so its energy and stress are their means, and any pair of numbers is in the order of the terminations.", "The slab is bare and stoichiometric. A learned potential (PET-OMat) chose its cut and starting positions, from which r²SCAN relaxed it, with its middle held. A reconstruction may have been missed, and no other thickness was tried.", "The remaining notes are on the crystal's structure and ground state.", "r²SCAN puts the magnetic metals Cr, Fe and Co too low in energy beside many of their compounds, so one that has been made can seem unstable, most of all where that element is among its competing phases."], "structure": {"cell": {"a": 7.394, "b": 6.383, "c": 8.694}, "sites": [["Co", "4c", 0, 0.0365, 0.25], ["Al", "8e", 0.1792, 0, 0], ["Al", "8f", 0, 0.3538, 0.0997], ["Al", "8g", 0.1814, 0.7055, 0.25]], "relaxed_in": "r²SCAN", "starting_structure": "a calculated one from the Alexandria database", "slab": {"atoms": 28, "thickness_A": 17.4, "surface_cell": {"a": 4.88, "b": 4.88, "gamma": 98.4}}}, "values": {"mean_surface_energy_J_per_m2": 1.13, "work_function_eV": [4.32, 4.33], "mean_tensile_surface_stress_averaged_over_directions_N_per_m": 3.1, "outer_atoms_move_out_from_slab_middle_A": [{"Al": 0.0}, {"Al": 0.04}]}, "ground_state": {"method": "r²SCAN", "program": "dft", "energy_above_hull_meV_per_atom": 59, "magnetic_order": "none"}, "notes_on_the_results": {"notes": ["Another cut of this face gives 1.17 J/m²."]}, "run_times": {"this_property": ["The learned potential PET-OMat, first guess at the structure, which DFT may not use (14 atoms): 10 s on 4 vCPUs (Intel Xeon).", "The learned potential PET-OMat, screening and relaxations of candidate slabs, 3 runs (at most 112 atoms): from 69 s (1 face) to 3.8 min (12 faces) on 16 vCPUs, summing to 6.8 min.", "r²SCAN relaxation in a fixed cell (42 atoms, 32 k-points, cell with vacuum, 5 steps): 4 s on one H100 GPU.", "r²SCAN single point, 3 runs: from 13 s (14 atoms, 1,176 k-points) to 41 s (42 atoms, 72 k-points, cell with vacuum) on 16 vCPUs (AMD EPYC), summing to 74 s.", "r²SCAN relaxation in a fixed cell, 3 runs (cell with vacuum): from 26 s (28 atoms, 64 k-points, 4 steps) to 33 s (56 atoms, 30 k-points, 5 steps) on 16 vCPUs (AMD EPYC), summing to 90 s.", "r²SCAN single point, 5 runs: from 13 s (14 atoms, 1,152 k-points) to 44 s (56 atoms, 72 k-points, cell with vacuum) on 16 vCPUs (AMD EPYC), summing to 2.6 min.", "Together these used 3.3 vCPU-hours and 4 s of an H100.", "These runs were for 4 cuts of its faces together."]}}